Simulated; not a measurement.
{"formula": "Ag3PS4", "space_group": "Pmn2_1", "property": "a calculation that gave no result", "of": {"calculation": "band gap's change with temperature"}, "method": {"name": "the non-adiabatic theory of Allen, Heine and Cardona, with r²SCAN's electrons and harmonic phonons from displaced atoms in a supercell", "program": "VASP 6.6.1, and our DFT code for the ground state and the response to a field"}, "notes": ["The remaining notes are on the crystal's structure and ground state.", "r²SCAN puts Cu's and Ag's filled d levels too high, so such a compound's gap is typically 0.6 to 1.1 eV too narrow, and can close."], "structure": {"cell": {"a": 7.638, "b": 6.907, "c": 6.51}, "sites": [["Ag", "2a", 0, 0.1479, 0], ["Ag", "4b", 0.2234, 0.2996, 0.4452], ["P", "2a", 0, 0.8054, 0.4688], ["S", "2a", 0, 0.0763, 0.6011], ["S", "2a", 0, 0.8084, 0.1543], ["S", "4b", 0.2202, 0.6568, 0.567]], "relaxed_in": "r²SCAN", "starting_structure": "a measured one from the Crystallography Open Database"}, "ground_state": {"method": "r²SCAN", "program": "our DFT code", "energy_above_hull_meV_per_atom": 0, "magnetic_order": "none"}, "notes_on_the_results": {"notes": ["In r²SCAN it has an imaginary phonon, of 1i meV, away from Γ, so there are no harmonic vibrations to average over. So soft a mode depends on the functional and the meshes, and needn't mean that the crystal distorts."]}, "run_times": {"this_calculation": ["Our DFT code, r²SCAN single point (16 atoms, 48 k-points): 24 s on 4 vCPUs (Intel Xeon).", "Our DFT code, r²SCAN DFPT permittivity and Born charges with their ground state (16 atoms, 48 k-points, 8×8×8 k-mesh for the field's response in a reduced basis): 5.6 min on 16 vCPUs (AMD EPYC).", "The learned potential PET-OMAD, relaxation, and quasi-harmonic phonons in supercells (16-atom unit cell): 2.6 min on 4 vCPUs (Intel Xeon)."]}}